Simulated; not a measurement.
{"formula": "Li5NpN4", "space_group": "Immm", "property": "refractive index and optical absorption", "method": {"name": "r²SCAN by independent particles, moved to HSE06's gap, without excitons, local fields, phonons or spin–orbit coupling", "program": "dft", "known_error": "In our tests on 54 crystals with direct gaps over 1.2 eV, it missed the refractive index measured below the gap by 3% on average, while Abbe numbers were about a quarter too high, and absorption near the edge was often only half the measured."}, "notes": ["The onsets share the error of HSE06's gap. In our three tests on gaps that end in an empty f level, HSE06 without spin–orbit coupling lay 0 to 1.1 eV above the measured optical gap.", "Coordinates of k are in the reciprocal axes of the conventional cell.", "The remaining notes are on the crystal's structure and ground state.", "The ground state's two gaps alone don't show whether spin–orbit coupling has inverted the bands.", "With spin–orbit coupling a gap in r²SCAN is usually too narrow, unless the bands are inverted, so it needn't be nearer the real one than the gap without."], "caution": "Some of these results are doubtful; see the notes after them.", "values": {"refractive_index_at_long_wavelengths": 2.6, "electronic_permittivity": 6.78, "refractive_index_at_589_nm": 3.12, "refractive_index_at_589_nm_by_polarisation": {"along a": 3.68, "along b": 2.63, "along c": 2.95}, "birefringence_at_long_wavelengths": 0.549, "birefringence_at_589_nm": 1.05, "abbe_number": null, "onset_of_direct_absorption_at_1_per_μm_eV": 2.15, "onset_above_band_gap_eV": 0.33, "onset_of_direct_absorption_at_10_per_μm_eV": 2.31, "direct_absorption_at_589_nm_per_μm": 0.58, "efficiency_of_an_ideal_solar_cell_0.5_μm_thick_by_direct_absorption_percent": 17.7}, "structure": {"cell": {"a": 3.412, "b": 5.699, "c": 10.999}, "sites": [["Li", "2a", 0, 0, 0], ["Li", "8l", 0, 0.2275, 0.3207], ["Np", "2d", 0.5, 0, 0.5], ["N", "4h", 0, 0.2349, 0.5], ["N", "4j", 0.5, 0, 0.3169]], "relaxed_in": "r²SCAN", "starting_structure": "a calculated one from the Alexandria database"}, "ground_state": {"method": "r²SCAN", "program": "dft", "energy_above_hull_meV_per_atom": 69, "magnetic_order": "none"}, "notes_on_the_results": {"notes": ["Every transition is moved up by 1.19 eV, which makes the least direct gap 1.95 eV, as in HSE06. The band gap in HSE06 is 1.82 eV, and without phonons nothing is absorbed between the two.", "The transition across r²SCAN's least direct gap, at the zone-boundary point k = (0, 0, 1), is weak: its Kane energy 2|p|²/m is 0.03 eV, as a mean over polarisations (0.00 along a, 0.08 along b and 0.00 along c). No transition at that point up to 3.0 eV higher has a mean Kane energy of 1 eV.", "Some polarisation reaches 1 per μm at 2.03 eV, and at 2.16 eV all of them do, a spread of 0.13 eV. By axis, it is first reached at 2.15 eV along a, 2.03 eV along b and 2.16 eV along c.", "Up to 9 eV, the mean ε₂, smoothed by 0.1 eV, has peaks of 7.6 at 2.8 eV, 6.7 at 4.7 eV and 11 at 7.1 eV.", "Light of 589 nm lies above the direct gap, so the index there is the real part of a complex one, which we haven't tested and which can change fast with the wavelength. The mean index rises by 0.2489 from 656 to 486 nm, for an Abbe number of 8.5, which doesn't count, since the crystal absorbs at or near those wavelengths.", "Sunlight (AM1.5G) offers 19.2 mA/cm² above the band gap of 1.82 eV, of which a film 500 nm thick on a mirror, with no reflection at its front, absorbs 12.7 by direct transitions. With only the radiative loss of a perfect absorber with that gap, a film's efficiency would be 17.7%. That is as uncertain as the absorption near the edge.", "The shift exceeds the gap that it corrects, so the strength of the absorption near the edge is uncertain. With an empty 5f shell, the real absorption can begin far under HSE06's gap. UO₃'s begins about 1 eV under it (Wei et al., Chem. Sci. 16, 6744, 2025), and uranyl salts absorb from 2.5 eV (Skrodzki et al., Sci. Rep. 8, 11629, 2018), though our HSE06 gives UO₂F₂ a gap of 5.0 eV. If p, d or f levels of Np form a band edge, spin–orbit coupling mixes them, which can brighten a weak or forbidden transition, though not one that parity forbids, and can shrink the spread between polarisations. r²SCAN misplaces the f levels of Np, so the transitions from or to them are unreliable.", "Spin–orbit coupling, which is left out, narrows the least direct gap by 0.23 eV, and may move the onsets by as much. The absorption at 589 nm could then be much stronger. A solar cell's efficiency could be far from this one.", "The remaining notes are on the crystal's structure and ground state.", "At its size, the gap in r²SCAN is typically 20 to 40% too narrow, by our tests, and can be under half the real one."]}, "run_times": {"this_property": ["HSE06 single point with band energies (10 atoms, 135 k-points, bands at 6 k-points): 65 s on 16 vCPUs (Intel Xeon).", "r²SCAN single point with independent-particle optics, 2 runs (10 atoms, 288 k-points): 18 s (1 k-point for the optics, 25 empty bands) and 7.8 min (38 empty bands, k·p interpolation between the k-points) on 4 vCPUs (Intel Xeon).", "Together these used 50 vCPU-minutes."]}}